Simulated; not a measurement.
{"formula": "MgInTiS4", "space_group": "Imma", "property": "magnetic ordering temperature, exchange couplings and magnons", "method": {"name": "r²SCAN fit to collinear orders' energies, with a classical Monte Carlo", "program": "The DFT code and UppASD 6.0.2", "known_error": "On insulators in our tests, it came within a quarter of the measured ordering temperature for 8 of 17, and was mostly too high."}, "notes": ["The couplings are from the energies of collinear orders, with the relaxed crystal held. 10 runs were made, in cells of up to 28 atoms. The k-meshes have 32 to 72 points.", "The Curie–Weiss temperature is much rougher than an ordering temperature, and can have the wrong sign where couplings compete.", "With the same couplings, quantum spins S would have mean-field and Curie–Weiss temperatures (S + 1)/S times as large as these classical ones.", "The remaining notes are on the crystal's structure and ground state.", "r²SCAN can choose the wrong magnetic order, or give one to a crystal that really has none."], "caution": "Some of these results are doubtful; see the notes after them.", "values": {"neel_temperature_K": null}, "structure": {"cell": {"a": 7.332, "b": 7.536, "c": 10.797}, "sites": [["Mg", "4e", 0, 0.25, 0.6259], ["In", "4a", 0, 0, 0], ["Ti", "4c", 0.25, 0.25, 0.25], ["S", "8h", 0, 0.0204, 0.2463], ["S", "8i", 0.2427, 0.25, 0.0171]], "relaxed_in": "r²SCAN", "starting_structure": "a calculated one from the Materials Project"}, "ground_state": {"method": "r²SCAN", "program": "dft", "energy_above_hull_meV_per_atom": 55, "magnetic_order": "antiferromagnetic"}, "notes_on_the_results": {"notes": ["The fit is too poor for any of the figures below to be given as a value. Such a misfit comes from couplings of more than two spins, from orbitals that are filled differently in different orders, or from longer couplings than could be fitted.", "They are fitted to E = −Σ J e·e over pairs of unit vectors, so a positive J favours parallel spins. There are 3 couplings, out to 7.3 Å, which take in those of longer bonds. Of the couplings, 2 are too small to tell from none, and taken as none. The fit misses the energies by 2.1 meV per spin, where those energies span 17 meV per spin. The spins are Ti 1.0 μB, by the orders' net moments.", "The chief couplings in meV, each with the first atom's number of such neighbours and how their spins lie: Ti–Ti −6.51 (2 at 3.67 Å, opposed).", "All of one atom's couplings add up to: Ti +13.0 meV. In such a sum each counts as positive where it favours this order. In the model, parallel spins lie 13 meV per spin above this order, with the structure held.", "In the model this order is stable against every small turn, so no spiral, canting or other order lies lower.", "In a classical Monte Carlo (UppASD) it orders at 1.6 K, against 50 K in mean field. Its couplings of over a twentieth of the strongest join the spins only into chains. The Monte Carlo's figure then rests on what little holds the order together, and on the shape of the sample that was simulated, so it isn't given as a value. Whether and where the real crystal orders would also depend on quantum fluctuations and on the anisotropy, which is left out. The Curie–Weiss temperature is −50 K for these classical spins.", "Magnons, by UppASD's linear spin-wave theory without anisotropy: their band is 26 meV wide, and long waves travel at 14 km/s in the fastest direction. The long waves' speed in the slowest direction couldn't be settled.", "The remaining notes are on the crystal's structure and ground state.", "Calculated moments can open a gap as narrow as this crystal's in one that is really a metal, as r²SCAN's do in TaSe₂, though a real gap may also be wider."]}, "run_times": {"this_property": ["r²SCAN single point, 9 runs (spin-polarised): from 11 s (14 atoms, 72 k-points) to 48 s (28 atoms, 32 k-points) on 16 vCPUs (AMD EPYC), summing to 3.0 min.", "r²SCAN single point (14 atoms, 72 k-points, spin-polarised): 20 s on 4 vCPUs (AMD EPYC).", "UppASD, classical Heisenberg Monte Carlo temperature scan with the model's ground state and spin waves (2 spins and 2 couplings per cell, supercells of some thousands of spins): 28 s on 16 vCPUs (AMD EPYC).", "Together these used 56 vCPU-minutes."]}}